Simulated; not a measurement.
{"title": "Ge₂H₆(g) → GeH₃* + GeH₃*, at whichever two nearby dimer atoms give the lowest path (bare Si and bare Si) on Si(001)-2×1, strained by +1.5% in its plane", "sort": "dissociative adsorption", "process": "epitaxy on Si from the vapour, or its doping, pretreatment or contamination", "equation": "Ge₂H₆(g) → GeH₃* + GeH₃*", "surface": "Si(001)-2×1, strained by +1.5% in its plane: rows of dimers, eight to a cell. It is clean. The site is whichever two nearby dimer atoms give the lowest path (Si and Si), which are bare. In the equation, * marks a group on the surface.", "molecules": ["digermane"], "series": [{"series": "dissociative adsorption, as the strain changes (reaction: Ge₂H₆(g) → GeH₃* + GeH₃*; crystal: Si; face: (001)-2×1; cover of the other sites: none; at whichever two nearby dimer atoms give the lowest path (bare Si and bare Si))", "what_changes": "the strain", "here": "strained by +1.5% in its plane"}, {"series": "dissociative adsorption, as the reaction changes (crystal: Si; face: (001)-2×1; cover of the other sites: none; strain: strained by +1.5% in its plane; at whichever two nearby dimer atoms give the lowest path (bare Si and bare Si))", "what_changes": "the reaction", "here": "Ge₂H₆(g) → GeH₃* + GeH₃*"}, {"series": "dissociative adsorption, as the crystal changes (reaction: Ge₂H₆(g) → GeH₃* + GeH₃*; face: (001)-2×1; cover of the other sites: none; site: whichever two nearby dimer atoms give the lowest path; strain: strained by +1.5% in its plane)", "what_changes": "the crystal", "here": "Si, at whichever two nearby dimer atoms give the lowest path (bare Si and bare Si)"}], "method": {"slab": "The slab has 7 atomic layers, and was built, before its strain, at the bulk's r²SCAN+rVV10 lattice constants. Its lowest two layers are held, as is the underside's ending of H. The top's reconstruction and cover were chosen, and weren't tested against others. For this record DFT relaxed all but the 64 held atoms of the slab's 144 (Si₁₁₂H₃₂), in a periodic cell of 15.61 by 15.61 Å at 90° (2.44 nm²) that is 27.5 Å high.", "dft": "Plane-wave PAW DFT in our DFT code, with a cutoff of 510 eV (around which the plane waves fade out), the single k-point (0.25, 0.25), Gaussian smearing of 0.02 eV and a dipole correction. Each gas is one molecule in a box, at the same cutoff. Structures were converged on r²SCAN+rVV10's own forces, to 0.03 eV/Å unless a doubt says otherwise, by our optimiser, in which a learned potential only chooses the next point. Each energy is then a single point with a search for lower electronic states, magnetic ones included. The values in HSE06-D3(BJ), rev-vdW-DF2 and RPBE are such single points on r²SCAN+rVV10's structures, and not those methods' own minima or saddles. RPBE has no dispersion term, so can put a state that dispersion binds, as it does a large adsorbed molecule, far too high.", "search": "Paths were searched with the potential PET-MAD (PET-MAD-S 1.6, learned from r²SCAN without spin), with D3(BJ) added. From 10 choices of reacting atoms it relaxed 336 poses with the bonds half made, tried to climb from 52 of them to saddles, and drove the bonds from 30 other starts, and found 8 paths, repeats included. The choices were of these sorts: the two halves go to the two atoms of one dimer; the two halves go to neighbouring atoms of two dimers in one row; the two halves go to facing atoms of two dimer rows; the two halves go to opposite ends of two neighbouring dimers. 3 of the lowest paths were then tried in DFT. The record gives one that runs downhill from the gas if there is one, and otherwise the lowest, preferring those without side reactions. Each saddle has a negative curvature in DFT, and was followed down on both sides. A lower path, or another reaction altogether, may exist. Any barrier between the gas and the path's start wasn't searched for in DFT.", "zero_point_terms": "They are harmonic, from the vibrations of 16 atoms at and around the reacting bonds, with all the others held. Each is for r²SCAN+rVV10's own states, and needn't suit a method whose value is between others.", "warnings": "The optimiser's points go through the program's interface for dynamics, which can warn of a trajectory's energy whenever the search jumps to an unrelated structure. A real change of electronic state at a given structure shows against its single point, and is then listed as a doubt."}, "known_errors": ["This sort of step missed our check against measurements. Against 3 measured activation energies of hydrides' and HCl's sticking on Si(001) and Ge(001), with zero-point terms added and the lowest of our mechanisms for each, r²SCAN+rVV10 was off by 0.33 eV on average (98% of their mean size), and too low in each. On the same structures the error was 0.26 eV (77%) in HSE06-D3(BJ), 0.21 eV (62%) in rev-vdW-DF2, 0.19 eV (57%) in RPBE. An apparent activation energy of sticking is only a rough measure of the saddle's energy from the gas.", "In 94 random steps of this kind, a second search with two to four times the tries found a path more than 0.1 eV lower, or one with no barrier, in 6, where barriers averaged 1.0 eV. Six slower ones hadn't ended, and neither search can find a mechanism that wasn't among its routes.", "On our structures, mostly of non-metals, VASP's single points repeated 133 of r²SCAN+rVV10's barriers to 0.008 eV on average (1% of their mean size), and 159 reaction energies to 0.012 eV (1%). A finer k-mesh moved such values by under 0.01 eV on average (under 1%), and by 0.17 eV at most.", "Energies are electronic ones, extrapolated to no smearing, with no zero-point, thermal or entropy terms and no spin–orbit coupling. They hold for this slab and coverage, and the slab's size wasn't varied for this case."], "doubts": ["Some of these results are doubtful; see the notes after them."], "reacting_bonds": {"site_and_mechanism": "the two halves go to facing atoms of two dimer rows", "bonds_to_form": ["Ge145–Si11", "Ge146–Si10"], "bonds_to_break": ["Ge145–Ge146"]}, "outcome": "One saddle was found on the path.", "values": [{"quantity": "barrier", "definition": "The energy of the saddle less that of the adsorbed complex. The path itself starts 0.34 eV above the latter, and no barrier between those two was calculated.", "eV": {"r²SCAN+rVV10": 0.65, "HSE06-D3(BJ)": 0.64, "rev-vdW-DF2": 0.64, "RPBE": 0.79}, "agreement": "The slab's 3 methods with dispersion span 0.01 eV, or 2% of r²SCAN+rVV10's value.", "zero_point_term_to_add_eV": {"r²SCAN+rVV10": 0.02}}, {"quantity": "saddle's energy from the gas", "definition": "The energy of the saddle less that of the reactants apart. It's negative where the saddle lies below the gas's level.", "eV": {"r²SCAN+rVV10": -0.07, "HSE06-D3(BJ)": -0.26, "rev-vdW-DF2": -0.08, "RPBE": 0.76}, "agreement": "The slab's 3 methods with dispersion agree on the sign, and span 0.19 eV. RPBE, without dispersion, has the opposite sign to r²SCAN+rVV10.", "zero_point_term_to_add_eV": {"r²SCAN+rVV10": -0.01}}, {"quantity": "reverse barrier", "definition": "The energy of the saddle less that of the path's end.", "eV": {"r²SCAN+rVV10": 2.33, "HSE06-D3(BJ)": 2.22, "rev-vdW-DF2": 1.89, "RPBE": 2.15}, "agreement": "The slab's 3 methods with dispersion span 0.44 eV, or 19% of r²SCAN+rVV10's value.", "zero_point_term_to_add_eV": {"r²SCAN+rVV10": -0.06}}, {"quantity": "adsorption energy", "definition": "The energy of the adsorbed complex less that of the reactants apart. It's negative where the gas binds, before it reacts. Only places near the reacting sites were searched.", "eV": {"r²SCAN+rVV10": -0.72, "HSE06-D3(BJ)": -0.9, "rev-vdW-DF2": -0.71, "RPBE": -0.02}, "agreement": "The slab's 3 methods with dispersion agree on the sign, and span 0.19 eV, or 26% of r²SCAN+rVV10's value.", "zero_point_term_to_add_eV": {"r²SCAN+rVV10": -0.02}}, {"quantity": "reaction energy", "definition": "The energy of the path's end less that of the reactants apart. It's negative where the step releases energy. The product is the minimum in which this path ends, and may not be the lowest.", "eV": {"r²SCAN+rVV10": -2.4, "HSE06-D3(BJ)": -2.48, "rev-vdW-DF2": -1.97, "RPBE": -1.39}, "agreement": "The slab's 3 methods with dispersion agree on the sign, and span 0.51 eV, or 21% of r²SCAN+rVV10's value. RPBE, without dispersion, has the same sign as r²SCAN+rVV10.", "zero_point_term_to_add_eV": {"r²SCAN+rVV10": 0.05}}, {"quantity": "reaction energy to the lowest product found", "definition": "The same equation's energy, to the lowest product of a separate search over sites and conformers, which a learned potential proposed and DFT relaxed. No path to that product was calculated. This case's series take this value. Its route or site, before it relaxed: the two halves go to the two atoms of one dimer. In it Si11 is bonded to Ge146, Si27, Si23 and Si12; Si12 is bonded to Si24, Ge145, Si28 and Si11; Ge145 is bonded to H151, H152, H150 and Si12; Ge146 is bonded to H148, H149, H147 and Si11. Its total moment in r²SCAN+rVV10 is 0.0 μB, unlike that of the path's end.", "eV": {"r²SCAN+rVV10": -2.61, "HSE06-D3(BJ)": -2.78, "rev-vdW-DF2": -2.4, "RPBE": -1.82}, "agreement": "The slab's 3 methods with dispersion agree on the sign, and span 0.38 eV, or 15% of r²SCAN+rVV10's value. RPBE, without dispersion, has the same sign as r²SCAN+rVV10."}], "rate_constants": {"about": "log₁₀ of rates in s⁻¹ over one saddle at one site, by harmonic transition-state theory. Each takes its method's energies, and r²SCAN+rVV10's quantum vibrations of the atoms that the zero-point terms cover, with those under 50 cm⁻¹ raised to that. The spread is that of the methods with dispersion. It isn't the whole error, since tunnelling, other paths, anharmonic motion and the other atoms' entropy are left out. None is given where a barrier is too low for the theory, or from a molecule that the method binds by under 3kT. They haven't been checked against measurements, and aren't rates of growth or etching.", "tables": [{"of": "From the gas over the saddle. It's for a free site and an ideal gas at 1 Torr, and holds while adsorbed molecules mostly desorb again. None is given where they would mostly fill the site.", "rates": [{"celsius": 400, "log10_per_second": {"r²SCAN+rVV10": 2.1, "HSE06-D3(BJ)": 3.5, "rev-vdW-DF2": 2.2, "RPBE": -4.1}, "spread_in_decades": 1.4}, {"celsius": 600, "log10_per_second": {"r²SCAN+rVV10": 2.2, "HSE06-D3(BJ)": 3.3, "rev-vdW-DF2": 2.2, "RPBE": -2.6}, "spread_in_decades": 1.1}, {"celsius": 800, "log10_per_second": {"r²SCAN+rVV10": 2.3, "HSE06-D3(BJ)": 3.2, "rev-vdW-DF2": 2.3, "RPBE": -1.6}, "spread_in_decades": 0.9}, {"celsius": 1000, "log10_per_second": {"r²SCAN+rVV10": 2.4, "HSE06-D3(BJ)": 3.1, "rev-vdW-DF2": 2.4, "RPBE": -0.9}, "spread_in_decades": 0.7}]}, {"of": "From the adsorbed complex over the saddle. The molecule can desorb instead, so this doesn't rank gases by how readily they react.", "rates": [{"celsius": 400, "log10_per_second": {"r²SCAN+rVV10": 7.9, "HSE06-D3(BJ)": 8.0, "rev-vdW-DF2": 8.1, "RPBE": null}, "spread_in_decades": 0.2}, {"celsius": 600, "log10_per_second": {"r²SCAN+rVV10": 9.1, "HSE06-D3(BJ)": 9.2, "rev-vdW-DF2": 9.2, "RPBE": null}, "spread_in_decades": 0.1}, {"celsius": 800, "log10_per_second": {"r²SCAN+rVV10": 9.8, "HSE06-D3(BJ)": 9.9, "rev-vdW-DF2": 9.9, "RPBE": null}, "spread_in_decades": 0.1}, {"celsius": 1000, "log10_per_second": {"r²SCAN+rVV10": 10.4, "HSE06-D3(BJ)": 10.4, "rev-vdW-DF2": 10.4, "RPBE": null}, "spread_in_decades": 0.0}]}, {"of": "Backwards from the path's end over the saddle.", "rates": [{"celsius": 400, "log10_per_second": {"r²SCAN+rVV10": -3.9, "HSE06-D3(BJ)": -3.1, "rev-vdW-DF2": -0.6, "RPBE": -2.5}, "spread_in_decades": 3.3}, {"celsius": 600, "log10_per_second": {"r²SCAN+rVV10": 0.1, "HSE06-D3(BJ)": 0.7, "rev-vdW-DF2": 2.6, "RPBE": 1.1}, "spread_in_decades": 2.5}, {"celsius": 800, "log10_per_second": {"r²SCAN+rVV10": 2.6, "HSE06-D3(BJ)": 3.1, "rev-vdW-DF2": 4.6, "RPBE": 3.4}, "spread_in_decades": 2.0}, {"celsius": 1000, "log10_per_second": {"r²SCAN+rVV10": 4.3, "HSE06-D3(BJ)": 4.7, "rev-vdW-DF2": 6.0, "RPBE": 5.0}, "spread_in_decades": 1.7}]}]}, "notes": ["HSE06-D3(BJ)'s values are less sure, since the program warned of the surface before the step, the saddle, the path's end and the adsorbed complex (dispersion reference change)."], "states": {"about": "All of these are r²SCAN+rVV10's, unless a key names another method. An atom's number is its place in the cell, and a bonded neighbour is any atom within about 1.3 times the sum of the covalent radii, which at a saddle can be a mere contact. Energies count from the surface before the step, with any arriving gas far away. An imaginary wavenumber is from DFT's curvature along a direction that the optimiser's model gave, so its size is a lower limit. Stiff vibrations are the harmonic ones above 1300 cm⁻¹, of the atoms around the reacting bonds alone. Bader's charges are left out where their basins were doubtful, and on a slab with covalent bonds between like atoms, where their signs can mislead. Löwdin's are on another scale, and are too positive by the electrons that their orbitals miss, as their mean shows. Atoms' moments are Hirshfeld's. A slab's gap and edges are those of the whole thin slab at its k-points, surface states and underside included, so they aren't the material's own. Those points omit Γ, so they can overstate even the slab's gap, and serve only to compare states. Where a molecule has no bound empty level, its LUMO is a state of its box. The dipole is the whole cell's, and is positive where its positive end is on top.", "in_order": [{"state": "the surface before the step", "is": "a minimum", "bonded_neighbours_Å": {"Si10": "Si9 2.33, Si26 2.39, Si22 2.39", "Si11": "Si12 2.33, Si27 2.35, Si23 2.35"}, "loewdin_charges_e": {"Si10": -0.12, "Si11": 0.23, "mean of all atoms": 0.04}, "gap_eV": {"r²SCAN+rVV10": 0.42, "HSE06-D3(BJ)": 0.79}, "band_edges_from_the_vacuum_eV": {"r²SCAN+rVV10": {"highest_filled": -5.27, "lowest_empty": -4.85}, "HSE06-D3(BJ)": {"highest_filled": -5.43, "lowest_empty": -4.64}}, "dipole_e_Å": -0.34}, {"state": "the arriving gas", "is": "a molecule of Ge₂H₆", "lengths_Å": {"Ge145–Ge146": 2.4}, "stiff_vibrations_per_cm": [2136, 2141, 2145, 2146, 2155, 2156], "bonded_neighbours_Å": {"Ge145": "H152 1.52, H151 1.52, H150 1.52, Ge146 2.40", "Ge146": "H148 1.52, H149 1.52, H147 1.52, Ge145 2.40"}, "loewdin_charges_e": {"Ge145": 0.28, "Ge146": 0.28, "mean of all atoms": 0.04}, "homo_lumo_gap_eV": {"r²SCAN+rVV10": 6.99, "HSE06-D3(BJ)": 7.16}}, {"state": "the adsorbed complex", "is": "a minimum off the path, the lowest that was found with the gas whole, which may lie at another site", "energy_eV": -0.72, "lengths_Å": {"Ge145–Ge146": 2.41, "H148–Si14": 1.87, "H150–Si15": 1.89}, "stiff_vibrations_per_cm": [1738, 1768, 2136, 2138, 2160, 2165], "bonded_neighbours_Å": {"Si14": "H148 1.87, Si26 2.36, Si30 2.36, Si13 2.40", "Si15": "H150 1.89, Si31 2.36, Si27 2.36, Si16 2.39", "Ge145": "H151 1.52, H152 1.52, H150 1.59, Ge146 2.41", "Ge146": "H149 1.52, H147 1.52, H148 1.59, Ge145 2.41", "H148": "Ge146 1.59, Si14 1.87", "H150": "Ge145 1.59, Si15 1.89"}, "loewdin_charges_e": {"Si14": 0.22, "Si15": 0.22, "Ge145": 0.37, "Ge146": 0.38, "H148": -0.07, "H150": -0.06, "mean of all atoms": 0.04}, "gap_eV": {"r²SCAN+rVV10": 0.59, "HSE06-D3(BJ)": 0.96}, "dipole_e_Å": 0.25, "other_bonds_since_the_reactants": "Si14–H148 and Si15–H150 formed"}, {"state": "the path's start", "is": "a minimum", "energy_eV": -0.38, "lengths_Å": {"Ge145–Si11": 4.07, "Ge146–Si10": 3.86, "Ge145–Ge146": 2.41}}, {"state": "the saddle", "is": "a saddle", "energy_eV": -0.07, "lengths_Å": {"Ge145–Si11": 2.72, "Ge146–Si10": 3.05, "Ge145–Ge146": 2.65}, "angles_deg": {"Ge146–Ge145–Si11": 75, "Ge145–Ge146–Si10": 173}, "imaginary_wavenumber_per_cm": 157, "stiff_vibrations_per_cm": [2036, 2110, 2128, 2142, 2183, 2194], "bonded_neighbours_Å": {"Si10": "Si9 2.35, Si22 2.39, Si26 2.39", "Si11": "Si23 2.38, Si27 2.38, Si12 2.44, Ge145 2.72", "Ge145": "H150 1.52, H152 1.53, H151 1.54, Ge146 2.65, Si11 2.72", "Ge146": "H147 1.51, H148 1.51, H149 1.52, Ge145 2.65"}, "loewdin_charges_e": {"Si10": -0.13, "Si11": 0.17, "Ge145": 0.18, "Ge146": 0.34, "mean of all atoms": 0.04}, "gap_eV": {"r²SCAN+rVV10": 0.35, "HSE06-D3(BJ)": 0.71}, "dipole_e_Å": -0.07}, {"state": "the path's end", "is": "a minimum", "energy_eV": -2.4, "lengths_Å": {"Ge145–Si11": 2.38, "Ge146–Si10": 2.38, "Ge145–Ge146": 4.24}, "stiff_vibrations_per_cm": [2121, 2121, 2131, 2139, 2141, 2144], "bonded_neighbours_Å": {"Si10": "Si26 2.38, Si22 2.38, Si9 2.38, Ge146 2.38", "Si11": "Si23 2.38, Si27 2.38, Si12 2.40, Ge145 2.38", "Ge145": "H150 1.53, H152 1.53, H151 1.53, Si11 2.38", "Ge146": "H149 1.52, H148 1.53, H147 1.53, Si10 2.38"}, "loewdin_charges_e": {"Si10": 0.06, "Si11": 0.04, "Ge145": 0.25, "Ge146": 0.26, "mean of all atoms": 0.04}, "moments_muB": {"cell": 2.0, "Si12": 0.57, "Si9": 0.53}, "gap_eV": {"r²SCAN+rVV10": 0.48, "HSE06-D3(BJ)": 0.77}, "dipole_e_Å": -0.17}]}, "structures": {"about": "Positions in Å of the reacting groups and the atoms that hold them, with the vacuum along +z. The slab is periodic in its plane, so two bonded atoms may be printed a cell apart. The minima and saddles are r²SCAN+rVV10's.", "the path's start": "Si9 0.99 7.80 14.44; Si10 3.21 7.81 15.12; Si11 8.80 7.79 14.45; Si12 11.04 7.82 15.15; Si22 3.78 5.96 13.72; Si23 7.92 5.74 13.72; Si26 3.79 9.65 13.72; Si27 7.93 9.84 13.70; Ge145 8.46 6.58 18.33; Ge146 6.39 7.09 17.20; H147 5.34 7.54 18.21; H148 6.59 8.24 16.20; H149 5.86 5.89 16.42; H150 9.07 7.88 18.86; H151 8.17 5.65 19.50; H152 9.46 5.91 17.39", "the saddle": "Si9 0.97 7.80 14.46; Si10 3.24 7.80 15.06; Si11 8.71 7.80 14.75; Si12 11.11 7.81 15.19; Si22 3.79 5.94 13.67; Si23 7.94 5.79 13.73; Si26 3.79 9.66 13.67; Si27 7.94 9.81 13.73; Ge145 8.41 7.73 17.45; Ge146 5.94 7.79 16.49; H147 5.21 7.85 17.82; H148 5.92 9.07 15.68; H149 5.89 6.46 15.77; H150 9.25 9.00 17.57; H151 7.64 7.65 18.79; H152 9.26 6.47 17.43", "the path's end": "Si9 0.71 7.80 14.70; Si10 3.09 7.82 14.89; Si11 8.48 7.79 14.88; Si12 10.88 7.80 14.81; Si22 3.80 5.89 13.69; Si23 7.93 5.80 13.70; Si26 3.79 9.73 13.66; Si27 7.92 9.80 13.73; Ge145 7.89 7.55 17.17; Ge146 3.68 8.06 17.18; H147 2.55 8.80 17.88; H148 4.95 8.90 17.31; H149 3.89 6.71 17.87; H150 7.69 8.90 17.85; H151 6.61 6.72 17.30; H152 9.01 6.80 17.89"}, "notes_on_the_results": {"doubts": ["The program warned of the lowest product in HSE06-D3(BJ) (dispersion reference change).", "A lower electronic state turned up at the path's end, and was relaxed there. The path itself was followed in a higher one.", "One of the potential's lowest adsorbed complexes reacted as DFT relaxed it, by this step or another, so there may be a way with no barrier, or a deeper well before the saddle.", "The total spin changes between the saddle and the path's end. The crossing between the spin states wasn't calculated, and may lie higher or slow the step."]}, "run_times": ["relaxations with the learned potential PET-MAD and D3(BJ) (144 atoms): 79 s on 8 vCPUs (AMD EPYC).", "r²SCAN+rVV10 relaxation in our DFT code, with the learned potential PET-MAD choosing the steps, 26 runs (144 to 152 atoms): 83 to 1,488 s each on 16 vCPUs (AMD EPYC, Intel Xeon).", "r²SCAN+rVV10 single point in our DFT code, with a search for lower electronic states, 29 runs (144 to 152 atoms): 157 to 2,711 s each on 16 vCPUs (AMD EPYC, Intel Xeon).", "search for the step's paths with the learned potential PET-MAD and D3(BJ), 2 runs (152 atoms): 11,757 to 13,497 s each on 16 vCPUs (AMD EPYC).", "r²SCAN+rVV10 relaxation of a molecule in our DFT code, with the learned potential PET-MAD choosing the steps (8 atoms): 21 s on 8 vCPUs (AMD EPYC).", "r²SCAN+rVV10 single point of a molecule in our DFT code, with a search for lower electronic states (8 atoms): 20 s on 8 vCPUs (AMD EPYC).", "r²SCAN+rVV10 search for saddles and their ends in our DFT code, with the learned potential PET-MAD choosing the steps, 2 runs (152 atoms): 1,226 to 2,749 s each on 16 vCPUs (AMD EPYC).", "search for the lowest product with the learned potential PET-MAD and D3(BJ) (152 atoms): 440 s on 16 vCPUs (AMD EPYC).", "rev-vdW-DF2 single point of a molecule in our DFT code, with a search for lower electronic states (8 atoms): 14 s on 8 vCPUs (AMD EPYC).", "RPBE single point of a molecule in our DFT code, with a search for lower electronic states (8 atoms): 6 s on 8 vCPUs (AMD EPYC).", "HSE06-D3(BJ) single point of a molecule in our DFT code, with a search for lower electronic states (8 atoms): 18 s on 8 vCPUs (AMD EPYC).", "rev-vdW-DF2 single point in our DFT code, with a search for lower electronic states, 5 runs (144 to 152 atoms): 70 to 378 s each on 16 vCPUs (AMD EPYC, Intel Xeon).", "RPBE single point in our DFT code, with a search for lower electronic states, 5 runs (144 to 152 atoms): 51 to 66 s each on 16 vCPUs (AMD EPYC).", "HSE06-D3(BJ) single point in our DFT code, with a search for lower electronic states, 2 runs (144 atoms): 23 to 27 s each on one H200.", "HSE06-D3(BJ) single point in our DFT code, with a search for lower electronic states, 2 runs (152 atoms): 604 to 4,193 s each on 16 vCPUs (AMD EPYC, Intel Xeon).", "r²SCAN+rVV10 force constants by finite differences in our DFT code, 7 runs (144 to 152 atoms): 486 to 2,661 s each on 16 vCPUs (AMD EPYC, Intel Xeon).", "r²SCAN+rVV10 force constants by finite differences in our DFT code (8 atoms): 106 s on 8 vCPUs (AMD EPYC).", "HSE06-D3(BJ) single point in our DFT code, with a search for lower electronic states (152 atoms): 24 s on one H100.", "rev-vdW-DF2 single points on 3 structures in our DFT code, with a search for lower electronic states (152 atoms): 506 s on 16 vCPUs (AMD EPYC).", "RPBE single points on 3 structures in our DFT code, with a search for lower electronic states (152 atoms): 538 s on 16 vCPUs (Intel Xeon).", "HSE06-D3(BJ) single points on 3 structures in our DFT code, with a search for lower electronic states (152 atoms): 83 s on one H100."]}